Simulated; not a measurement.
{"formula": "Mg2Pt3Zn2", "space_group": "C2/m", "property": "Bader charges", "method": {"name": "r²SCAN, with Bader's analysis of the density", "program": "our DFT code", "known_error": "In our tests on over 100 crystals, our DFT code's and VASP's mean charges of an element differed by 0.01 e in the median, and by about 0.3 e at most, in perchlorates, where our DFT code's match a calculation with all the electrons."}, "notes": ["Sites are numbered by element in the order of the structure's list, and are given only where an element's atoms differ by 0.05 e or more.", "A Bader charge is not an oxidation state: in a salt it's usually smaller, and in an alloy it also counts how the atoms share the space.", "Our own script averages the atoms' charges, and gives any maximum of the density on a bond between two like atoms of a non-metal or metalloid to those atoms.", "Electrons between the atoms, as in an electride, count as an atom's unless the density has a maximum there.", "The values leave out spin–orbit coupling."], "values": {"mean_charges_e": {"Mg": 1.62, "Pt": -1.4, "Zn": 0.47}, "charges_of_unlike_sites_e": {"Pt1": -1.23, "Pt2": -1.48}, "mean_basin_volumes_Å3": {"Mg": 5.4, "Pt": 25.0, "Zn": 13.9}}, "structure": {"cell": {"a": 7.605, "b": 4.405, "c": 7.302, "beta": 111.65}, "sites": [["Mg", "4i", 0.3891, 0, 0.1554], ["Pt", "2a", 0, 0, 0], ["Pt", "4i", 0.2441, 0, 0.7509], ["Zn", "4i", 0.1359, 0, 0.3842]], "relaxed_in": "r²SCAN", "starting_structure": "a calculated one from the Alexandria database"}, "ground_state": {"method": "r²SCAN", "program": "our DFT code", "energy_above_hull_meV_per_atom": 78, "magnetic_order": "none"}, "run_times": {"this_property": ["Our DFT code, r²SCAN single point with Bader charges (7 atoms, 726 k-points): 38 s on 4 vCPUs (AMD EPYC)."]}}